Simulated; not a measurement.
{"material": "amorphous Nb₀.₉Ti₀.₁O₂.₄₅ on GaAs", "family": "amorphous insulators on silicon, germanium and other cubic channels", "design": {"channel": "GaAs", "host": "Nb", "guest": "Ti", "share": 0.1, "nitrogen": 0}, "what": "one cell of amorphous Nb₀.₉Ti₀.₁O₂.₄₅", "formula": "Nb26Ti3O71", "method": "Quenched from the melt with the learned potential PET-MAD, which also gave the vibrations, and relaxed with its cell in r²SCAN (our DFT code). The gap with vibrations is from one snapshot, so its difference from the gap at rest is noisy. A gap is at Γ. It passes over one filled level for every 20 anions, and up to as many empty ones that are spread over fewer than ten atoms. Our DFT code is version 0.2.0, and VASP is version 6.6.1, in our patched build r10. PET-MAD gives forces in two ways, as the gradient of its energy and by a quicker direct prediction, which needn't agree with it. This cell was quenched with the gradient, and the glasses in the method's own check against measurements with the direct forces. The optical permittivity is from r²SCAN in VASP.", "check_against_measurements": {"summary": "This method failed its check, against internal photoemission from one group on 12 channels and photoemission from seven groups on silicon. Between channels, a change in the insulator's conduction edge over the channel's valence edge was 0.68 eV off (root mean square), where 0.5 was allowed and predicting no change gives 0.70. A change of insulator was 0.69 eV off for electrons, against 0.64, and 0.87 for holes, against 0.92. Without silica, both were about twice as far off as predicting no change. Against internal photoemission, the conduction edges of insulators other than silica lay 0.5 eV too low on silicon, on average, and 0.5 eV too high on germanium. Barriers for holes were 0.7 eV too high on average, and Al₂O₃'s and HfO₂'s on silicon 0.9 to 2.3 eV too high. Nine of the alloy channels weren't compared, SiGe among them. The channel's gap, which the barrier for electrons subtracts, is unchecked, as are the density, the permittivity and the bonds.", "properties": {}}, "caveats": ["By our own rule, a cell is partly crystallised if its cations' strongest Bragg peak is over half a perfect crystal's. Glassy ones have 0.15 to 0.4 of it, and some lie between.", "The hybrid's gaps of these glasses can miss those of real films by about 2 eV either way. Silica's is 9.9 eV against a measured 8.9 (Afanas'ev and Stesmans, 2000)."], "quench_ps": 13.8, "partly_crystallised": false, "density_g_cm3": 3.848, "optical_permittivity_zz": 4.339, "gap_ev": {"r2scan": 3.45, "hse06": 4.456, "dielectric_dependent_pbe0": 5.041, "dielectric_dependent_pbe0_with_vibrations": 4.755}, "cations": {"Nb": {"anions_around": 5.308, "median_bond_angstrom": 1.941}, "Ti": {"anions_around": 5.0, "median_bond_angstrom": 1.886}}, "largest_force_left_ev_angstrom": 0.034, "structure_from_learned_potential": {"lattice_angstrom": [[11.785, 0.0, 0.0], [0.0, 11.785, 0.0], [0.0, 0.0, 11.785]], "sites_fractional": [["O", 0.1428, 0.1952, 0.3309], ["O", 0.9123, 0.8078, 0.0461], ["O", 0.0303, 0.1639, 0.0514], ["Nb", 0.8651, 0.1894, 0.031], ["Nb", 0.7956, 0.0256, 0.2913], ["O", 0.7982, 0.6802, 0.9024], ["O", 0.1027, 0.7292, 0.9404], ["Nb", 0.4959, 0.9813, 0.2468], ["O", 0.8102, 0.1486, 0.1714], ["O", 0.0709, 0.3291, 0.7412], ["Nb", 0.2275, 0.7384, 0.5559], ["O", 0.8424, 0.806, 0.5428], ["O", 0.3699, 0.7175, 0.6575], ["Nb", 0.9659, 0.7594, 0.186], ["O", 0.6831, 0.5809, 0.3347], ["O", 0.7118, 0.8863, 0.7035], ["O", 0.0947, 0.9759, 0.4253], ["O", 0.7548, 0.255, 0.9329], ["O", 0.6232, 0.529, 0.9625], ["O", 0.5016, 0.148, 0.1686], ["Nb", 0.1984, 0.6018, 0.9455], ["Nb", 0.1414, 0.1683, 0.1598], ["O", 0.7742, 0.6336, 0.6765], ["O", 0.6229, 0.7375, 0.4719], ["O", 0.3303, 0.9685, 0.2742], ["O", 0.8063, 0.2865, 0.6334], ["O", 0.2058, 0.3649, 0.5207], ["O", 0.2414, 0.5875, 0.5202], ["Nb", 0.1837, 0.2815, 0.6628], ["O", 0.6709, 0.2134, 0.4571], ["Ti", 0.4457, 0.1917, 0.7563], ["O", 0.24, 0.5911, 0.7926], ["Nb", 0.4018, 0.5722, 0.7396], ["O", 0.459, 0.3925, 0.0864], ["Nb", 0.9459, 0.7524, 0.8882], ["Nb", 0.4048, 0.8967, 0.6917], ["Nb", 0.1125, 0.3508, 0.3701], ["O", 0.0097, 0.462, 0.3158], ["O", 0.1295, 0.0173, 0.195], ["Nb", 0.9161, 0.6817, 0.6016], ["O", 0.4167, 0.0385, 0.7656], ["O", 0.0142, 0.6187, 0.1307], ["Ti", 0.8168, 0.2619, 0.4817], ["Nb", 0.346, 0.4626, 0.4593], ["Nb", 0.5463, 0.6664, 0.3286], ["Nb", 0.7266, 0.2819, 0.7738], ["O", 0.7193, 0.9673, 0.4323], ["O", 0.2785, 0.1944, 0.0837], ["O", 0.5072, 0.5966, 0.1917], ["O", 0.9333, 0.0577, 0.6012], ["O", 0.8559, 0.0576, 0.9455], ["O", 0.4762, 0.1914, 0.9231], ["O", 0.2661, 0.8989, 0.6242], ["O", 0.0729, 0.7442, 0.58], ["O", 0.105, 0.3355, 0.1882], ["O", 0.153, 0.1397, 0.5979], ["O", 0.8022, 0.3914, 0.4073], ["Nb", 0.7067, 0.5839, 0.8127], ["Nb", 0.8353, 0.5334, 0.3384], ["O", 0.8801, 0.1293, 0.3917], ["O", 0.3947, 0.4635, 0.6294], ["Ti", 0.519, 0.202, 0.4622], ["O", 0.8774, 0.694, 0.2972], ["O", 0.5228, 0.9051, 0.5889], ["O", 0.5586, 0.6182, 0.7556], ["O", 0.5755, 0.2948, 0.7533], ["O", 0.8471, 0.4887, 0.1881], ["O", 0.4693, 0.1753, 0.6011], ["O", 0.514, 0.8212, 0.2884], ["O", 0.4176, 0.5027, 0.883], ["O", 0.9135, 0.575, 0.4901], ["O", 0.9748, 0.6615, 0.7601], ["O", 0.1156, 0.7983, 0.2317], ["O", 0.7653, 0.4398, 0.8006], ["O", 0.0007, 0.2796, 0.479], ["O", 0.3237, 0.6251, 0.0349], ["O", 0.5396, 0.7201, 0.0164], ["O", 0.8952, 0.9197, 0.2519], ["Nb", 0.4338, 0.2354, 0.0638], ["Nb", 0.7709, 0.9752, 0.8228], ["O", 0.6548, 0.9294, 0.9247], ["O", 0.44, 0.5887, 0.4157], ["O", 0.7322, 0.1117, 0.7605], ["O", 0.4204, 0.8298, 0.8449], ["Nb", 0.0257, 0.1058, 0.4989], ["O", 0.9241, 0.3514, 0.0404], ["Nb", 0.5154, 0.8606, 0.9678], ["Nb", 0.6829, 0.8611, 0.5406], ["O", 0.6567, 0.9849, 0.2186], ["Nb", 0.0014, 0.4513, 0.1301], ["O", 0.2575, 0.7984, 0.4139], ["O", 0.4944, 0.0728, 0.3776], ["O", 0.3114, 0.264, 0.7611], ["O", 0.2504, 0.4373, 0.3343], ["Nb", 0.4873, 0.5472, 0.0319], ["O", 0.4442, 0.3388, 0.4298], ["O", 0.9144, 0.8859, 0.8152], ["O", 0.1151, 0.4805, 0.0014], ["Nb", 0.1894, 0.9127, 0.314], ["O", 0.453, 0.944, 0.0836]]}, "structure_after_r2scan": {"lattice_angstrom": [[11.727, -0.106, 0.135], [-0.106, 11.773, 0.237], [0.135, 0.237, 11.557]], "sites_fractional": [["O", 0.1545, 0.2022, 0.3266], ["O", 0.899, 0.776, 0.061], ["O", 0.033, 0.1968, 0.0357], ["Nb", 0.8701, 0.2065, 0.0264], ["Nb", 0.7969, 0.016, 0.2925], ["O", 0.7679, 0.6947, 0.8971], ["O", 0.0849, 0.7378, 0.9254], ["Nb", 0.4912, 0.9731, 0.2498], ["O", 0.8128, 0.1396, 0.1624], ["O", 0.1352, 0.326, 0.7698], ["Nb", 0.2296, 0.7339, 0.5465], ["O", 0.866, 0.8181, 0.5327], ["O", 0.3568, 0.7079, 0.6597], ["Nb", 0.9809, 0.7324, 0.1924], ["O", 0.7025, 0.5933, 0.3241], ["O", 0.7322, 0.9391, 0.6837], ["O", 0.0923, 0.9807, 0.432], ["O", 0.7816, 0.2892, 0.9118], ["O", 0.6076, 0.5404, 0.9465], ["O", 0.4961, 0.1528, 0.1909], ["Nb", 0.1751, 0.6108, 0.9572], ["Nb", 0.1418, 0.1831, 0.152], ["O", 0.7419, 0.6974, 0.6642], ["O", 0.6272, 0.7385, 0.4569], ["O", 0.3164, 0.9879, 0.2648], ["O", 0.7936, 0.2795, 0.6149], ["O", 0.1983, 0.366, 0.5154], ["O", 0.2583, 0.5869, 0.5082], ["Nb", 0.2332, 0.2808, 0.6719], ["O", 0.6712, 0.2016, 0.424], ["Ti", 0.4927, 0.1577, 0.7704], ["O", 0.227, 0.5895, 0.806], ["Nb", 0.3789, 0.5505, 0.7425], ["O", 0.4634, 0.3937, 0.0899], ["Nb", 0.9197, 0.7576, 0.8954], ["Nb", 0.4023, 0.8727, 0.6989], ["Nb", 0.1166, 0.3509, 0.3696], ["O", 0.0127, 0.4666, 0.319], ["O", 0.1031, 0.0379, 0.1949], ["Nb", 0.9121, 0.6848, 0.6048], ["O", 0.4653, 0.9961, 0.8019], ["O", 0.0851, 0.6222, 0.132], ["Ti", 0.8145, 0.253, 0.4602], ["Nb", 0.3478, 0.4465, 0.4565], ["Nb", 0.5547, 0.6657, 0.334], ["Nb", 0.7213, 0.3029, 0.76], ["O", 0.7193, 0.9554, 0.4369], ["O", 0.2835, 0.1973, 0.0756], ["O", 0.5189, 0.5957, 0.1882], ["O", 0.9404, 0.0682, 0.6228], ["O", 0.8565, 0.0841, 0.9279], ["O", 0.5038, 0.1849, 0.9385], ["O", 0.2774, 0.8954, 0.608], ["O", 0.075, 0.7221, 0.5812], ["O", 0.1092, 0.3472, 0.1853], ["O", 0.1628, 0.1564, 0.5962], ["O", 0.8076, 0.3852, 0.3761], ["Nb", 0.6826, 0.5995, 0.799], ["Nb", 0.8477, 0.5415, 0.3517], ["O", 0.8842, 0.1188, 0.3923], ["O", 0.3536, 0.4259, 0.6453], ["Ti", 0.5224, 0.1761, 0.4629], ["O", 0.934, 0.6931, 0.3433], ["O", 0.5383, 0.8585, 0.6212], ["O", 0.5362, 0.606, 0.7335], ["O", 0.5686, 0.3121, 0.7474], ["O", 0.8825, 0.5674, 0.1821], ["O", 0.5134, 0.1354, 0.6107], ["O", 0.492, 0.8117, 0.2867], ["O", 0.4073, 0.4886, 0.882], ["O", 0.8798, 0.5582, 0.5175], ["O", 0.9429, 0.6595, 0.7635], ["O", 0.1131, 0.8225, 0.2057], ["O", 0.7531, 0.469, 0.7582], ["O", 0.9953, 0.2772, 0.4695], ["O", 0.3141, 0.6093, 0.0362], ["O", 0.5158, 0.7311, 0.0025], ["O", 0.8857, 0.9052, 0.2528], ["Nb", 0.4426, 0.2364, 0.0713], ["Nb", 0.7594, 0.9978, 0.8264], ["O", 0.6525, 0.9214, 0.9218], ["O", 0.465, 0.5627, 0.4236], ["O", 0.6829, 0.1335, 0.7856], ["O", 0.3762, 0.8108, 0.8542], ["Nb", 0.0329, 0.11, 0.5112], ["O", 0.8938, 0.364, 0.0901], ["Nb", 0.4931, 0.8756, 0.9522], ["Nb", 0.7002, 0.845, 0.5543], ["O", 0.6496, 0.9825, 0.2235], ["Nb", 0.0046, 0.4644, 0.1323], ["O", 0.243, 0.7998, 0.3982], ["O", 0.4862, 0.0424, 0.3946], ["O", 0.3477, 0.2046, 0.76], ["O", 0.2659, 0.4347, 0.3237], ["Nb", 0.4763, 0.5559, 0.0383], ["O", 0.4334, 0.3108, 0.451], ["O", 0.9003, 0.8961, 0.8298], ["O", 0.0816, 0.4795, 0.9809], ["Nb", 0.1784, 0.9256, 0.3073], ["O", 0.4495, 0.9524, 0.0799]]}, "run_times": ["r²SCAN and HSE06 on the channel's crystal in our DFT code (8 atoms): 46 s on 16 vCPUs (Intel Xeon).", "melt and quench of the insulator on the channel with PET-MAD, 10 runs (231 atoms): 1,111 to 4,476 s each on 16 vCPUs (AMD EPYC).", "r²SCAN relaxation of the stack in our DFT code, 10 runs (231 atoms): 419 to 980 s each on 16 vCPUs (AMD EPYC, Intel Xeon).", "melt, quench and vibrations of the glass with PET-MAD, on its energy's gradient, 6 runs (100 atoms): 3,524 to 3,792 s each on 4 vCPUs (AMD EPYC).", "r²SCAN relaxation of the glass in our DFT code, 6 runs (100 atoms): 214 to 524 s each on 16 vCPUs (AMD EPYC, Intel Xeon).", "levels of the glass in our DFT code, once with HSE06 and twice with dielectric-dependent PBE0, 6 runs (100 atoms): 259 to 1,019 s each on 16 vCPUs (AMD EPYC, Intel Xeon)."]}